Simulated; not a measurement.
{"formula": "NbVB", "space_group": "I4/mmm", "property": "relaxed structure and formation energy", "method": {"name": "r²SCAN", "program": "dft", "known_error": "On alloys and other crystals with few anions or none in our tests, it missed measured formation enthalpies by 0.05 eV per atom and volumes by 1.5% on average. Its competing phases and elements may have used any of our builds. Put on one zero, their energies agreed within 0.13 meV per atom in nine of ten, but about one magnetic run in fifty ended in another state."}, "notes": ["A learned potential took the relaxation's first steps, and DFT finished it. No distortion of lower symmetry was looked for, except any that an order of spins or orbitals brings, so the crystal may be unstable against one.", "The hull is built from a list of measured and predicted phases of these elements, in the same method. Most of those were relaxed by a learned potential and then loosely by DFT, which in a few left the potential's cell as it was.", "In our tests the cohesive energies of 22 transition metals missed by 0.4 eV per atom on average, and a compound carries its elements' errors in proportion.", "The states at the Fermi level are averaged over about 0.1 eV.", "The formation energy is relative to bcc Nb, bcc V and α-rhombohedral B.", "Our list of phases has no other structure of this formula, so none was compared."], "structure": {"cell": {"a": 3.319, "c": 13.124}, "sites": [["Nb", "4e", 0, 0, 0.1794], ["V", "4c", 0, 0.5, 0], ["B", "4e", 0, 0, 0.3708]], "relaxed_in": "r²SCAN", "before_relaxation": {"source": "a calculated one from the Alexandria database", "space_group": "I4/mmm", "cell": {"a": 3.333, "c": 13.163}, "sites": [["Nb", "4e", 0, 0, 0.1797], ["V", "4c", 0, 0.5, 0], ["B", "4e", 0, 0, 0.3709]]}}, "values": {"formation_energy_eV_per_atom": -0.621, "energy_above_hull_meV_per_atom": 36, "cohesive_energy_eV_per_atom": 6.39, "band_gap_eV": 0.0, "states_at_fermi_level_per_eV_per_atom": 0.44, "unenhanced_sommerfeld_coefficient_mJ_per_K2_per_mol_of_atoms": 1.04, "density_g_per_cm3": 7.11, "volume_Å3_per_atom": 12.05, "magnetic_order": "none", "dimensions_of_bonding": 3, "is_polar": false, "nearest_neighbours_Å": {"V–V": 2.35, "V–B": 2.37, "Nb–B": 2.44}, "neighbours": {"Nb": "5 B (4 at 2.44 and 1 at 2.51 Å), 4 V at 2.88 Å and 8 Nb (4 at 2.99 and 4 at 3.32 Å)", "V": "4 V at 2.35 Å, 4 B at 2.37 Å and 4 Nb at 2.88 Å", "B": "4 V at 2.37 Å and 5 Nb (4 at 2.44 and 1 at 2.51 Å)"}, "lowest_mixture_of_other_formulas": [{"formula": "Nb2VB2", "space_group": "P4/mbm", "share_of_atoms": 0.694, "formation_energy_eV_per_atom": -0.773, "structure_is_by_analogy": true}, {"formula": "NbV2", "space_group": "P6_3/mmc", "share_of_atoms": 0.167, "formation_energy_eV_per_atom": -0.063, "structure_is_by_analogy": true}, {"formula": "V3B2", "space_group": "P4/mbm", "share_of_atoms": 0.139, "formation_energy_eV_per_atom": -0.796, "structure_is_from": "the Materials Project"}], "energy_above_that_mixture_meV_per_atom": 36}, "notes_on_the_results": {"notes": ["No lower state came from starting with parallel or opposed spins."]}, "run_times": {"relaxation_and_ground_state": ["The learned potential PET-OMat, first guess at the structure, which DFT may not use (6 atoms): 11 s on 4 vCPUs (AMD EPYC).", "r²SCAN single point, 11 runs: from 5 s (6 atoms, 512 k-points, light settings) to 34 s (12 atoms, 256 k-points, spin-polarised, light settings) on 4 vCPUs (AMD EPYC), summing to 2.2 min.", "r²SCAN single point (12 atoms, 288 k-points, spin-polarised, light settings): 14 s on 16 vCPUs (AMD EPYC).", "r²SCAN relaxation (6 atoms, 512 k-points, 7 steps): 14 s on 4 vCPUs (AMD EPYC).", "r²SCAN relaxation (6 atoms, 1,125 k-points, 7 steps): 9 s on 16 vCPUs (AMD EPYC).", "r²SCAN single point with band energies (6 atoms, 576 k-points, bands at 283 k-points): 9 s on 4 vCPUs (AMD EPYC).", "Together these used 17 vCPU-minutes."]}}